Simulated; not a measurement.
{"formula": "CdZn4Te4S", "space_group": "Imm2", "property": "point defect", "of": {"defect": "Cd vacancy"}, "method": {"name": "r²SCAN+rVV10 supercell at one k-point, searched from several starting structures in PBEsol, corrected for its size, and set against HSE06's band edges", "program": "VASP 6.6.1, with our DFT code for the band edges and the permittivity, and pydefect 0.10.1 for the correction", "known_error": "This sort of defect wasn't checked systematically, but donors' levels deeper than 0.1 eV were 0.4 eV from measured ones on average, and anion vacancies' 0.6 eV, and localised holes were up to 0.8 eV too deep; formation energies were 0.5 eV off for Schottky and Frenkel pairs, nearly all in halides, and a like calculation of neutral oxygen vacancies was 0.8 eV off."}, "notes": ["Charges from +2 to −2 were calculated, in a supercell of 50 atoms whose images lie 10.5 Å apart. There, at one mean-value k-point, away from Γ, VASP relaxed 24 defect structures with PBEsol, and then, with r²SCAN+rVV10, the best at each charge that the defect held. A relaxation stops, often at its first step in the second functional, once it is predicted to gain under 4 meV more in the first or 8 meV in the second, and that gain is counted. One that runs out of steps may have up to 50 meV left. The size correction (after Kumagai and Oba) uses a static permittivity of 10.2 to 10.3 by axis.", "At a charge of 0 or above, the vacancy's holes can bond the anions around it in many ways. So further starting structures brought those anions together, or moved one towards the empty site. The most promising new structures, if any, were also relaxed in r²SCAN+rVV10, and count where it finds them clearly lower. A still lower one isn't ruled out.", "Only the nearest neighbours are listed, so longer bonds may be left out.", "The remaining notes are on the crystal's structure and ground state.", "The gap in r²SCAN+rVV10 is typically 20 to 30% too narrow, by our tests.", "With spin–orbit coupling a gap in r²SCAN+rVV10 is usually too narrow, so it needn't be nearer the real one than the gap without."], "caution": "Some of these results are doubtful; see the notes after them.", "values": {"host_band_gap_eV": 2.01, "stable_charges": [0, -1, -2], "further_charges_may_be_stable": true, "transition_levels": [{"charges": "0/-1", "above_valence_band_eV": null, "below_conduction_band_eV": null}, {"charges": "-1/-2", "above_valence_band_eV": 0.71, "below_conduction_band_eV": 1.3}], "formation_energy_with_fermi_level_at_valence_band_top_eV": {"+2": 2.31, "0": null, "-1": 1.99, "-2": 2.7}, "formation_energy_with_fermi_level_in_mid_gap_eV": 0.68, "growth_for_these_energies": {"favours_the_defect": "most", "chemical_potentials_from_elements_at_0_K_eV": {"Cd": -1.03}, "in_equilibrium_with": ["the phases into which the crystal would decompose, in its place", "elemental Te", "solid CdTe from the Materials Project"]}, "opposite_growth": {"chemical_potentials_from_elements_at_0_K_eV": {"Cd": 0.0}, "in_equilibrium_with": ["the phases into which the crystal would decompose, in its place", "elemental Cd"], "adds_to_formation_energy_eV": 1.03}, "unpaired_electrons": {"-1": 1, "-2": 0}}, "structure": {"cell": {"a": 4.276, "b": 21.19, "c": 6.039}, "sites": [["Cd", "2a", 0, 0, 0], ["Zn", "4d", 0, 0.2031, 0.0543], ["Zn", "4d", 0, 0.4078, 0.0528], ["Te", "4d", 0, 0.1009, 0.3018], ["Te", "4d", 0, 0.3045, 0.3023], ["S", "2b", 0, 0.5, 0.2638]], "relaxed_in": "r²SCAN+rVV10", "starting_structure": "a calculated one, made by putting other elements into a structure from the Materials Project or the Crystallography Open Database and relaxing it with the learned potential PET-OMat"}, "ground_state": {"method": "r²SCAN+rVV10", "program": "our DFT code", "energy_above_hull_meV_per_atom": 28, "magnetic_order": "none"}, "notes_on_the_results": {"notes": ["Aligned by the mean electrostatic potential, HSE06's valence-band top lies 0.26 eV below r²SCAN+rVV10's, and its conduction-band bottom 0.22 eV above r²SCAN+rVV10's, whose gap is 1.53 eV with the supercell's settings. These values leave out spin–orbit coupling, which narrows the ground state's gap by 0.20 eV. Unless it is said below, a deep level stays put while those edges move, so its depth changes by that edge's shift.", "The level (0/−1) isn't given: a further hole may well be held like the one before it, but this method can't show how deeply. At the level (−1/−2) the hole is localised on a single Te (one with 3 Zn neighbours), though it is at the point of spreading. Its energy is taken from the orbital that it empties, in the distorted cell with that orbital filled, since r²SCAN would spread it out, and moves with the valence-band top from r²SCAN to HSE06. In our tests holes that spread this far over their neighbours came out 0.2 to 0.3 eV too deep in a cell of the usual size. It isn't known whether the defect can turn positive.", "At a charge of −2, its 2 nearest S (at first 2.57 Å away) move about 0.1 Å inwards, and its 2 nearest Te (at first 2.81 Å away) move about 0.3 Å inwards. At a charge of −1 the defect has the localised hole. 41% of its orbital is on one Te, with 15% on another Te nearby. The first Te's 3 bonds to Zn, of 2.59 Å, lengthen by between 0.05 and 0.08 Å. The Te moves 0.20 Å relative to those neighbours.", "At a charge of +2 it or the atoms near it can rearrange, but the best such structure that was found misses being stable by 0.37 eV where it comes nearest: one Te atom nearby moves 3.2 Å, into the empty site, and then has 2 S at 2.65 to 2.71 Å and 1 Te at 2.88 Å.", "These energies put the crystal 28 meV per atom above its competing phases of other formulas, which is within the functional's error, so it is taken as level with them, which narrows the chemical potentials' range or fixes them.", "The following capture's numbers are only for information, and aren't settled, since the carrier is loosely trapped, and in GaN such a one's emission came out 0.8 eV too low. At a charge of −1 the defect can capture an electron from the conduction-band bottom, which frees 1.30 eV. The atoms then move, by 3.9 amu^½ Å in mass-weighted distance, and give 0.24 eV to phonons, so the emission peaks at 1.06 eV. Of that relaxation, 0.07 eV is the correction for the cell's size, mostly for the ions' polarisation beyond it. The motion and its forces are only those within the cell. By the forces that set off that motion, the phonons' mean energy is 17 meV, and so the Huang–Rhys factor is 14. That makes the band 0.15 eV wide at half its height in the cold, and 0.27 eV at 300 K. The two states' parabolas cross 1.2 eV up, which is the classical barrier to capture without light. Any error in HSE06's gap passes into these energies.", "These further numbers aren't settled. A state at a charge of 0 isn't counted, since this method can't put a further, loosely held hole on the same footing as the trapped first one. If it is counted, then by r²SCAN+rVV10's own states, at +2, +1, 0, −1 and −2, without the trapped one, (0/−2) lies 0.49 eV above the valence-band top, and the metastable (0/−1) lies 0.60 eV above the valence-band top. A carrier in a wide orbital is counted from its band edge there, and moves with it from r²SCAN to HSE06. The energy of so spread a hole depends on the cell. At its one k-point, the perfect crystal's highest filled level lies 0.17 eV below the valence-band top.", "These numbers aren't settled, and are only for information. With the Fermi level at the valence-band top, the formation energy came out at 1.94 eV or less at a charge of 0. A bound isn't a run's energy, but that of the next charge with a weakly bound carrier added.", "With the Fermi level at the valence-band top, the formation energy is 2.98 eV at a charge of +1. By these runs that charge is never stable, and in a larger cell the defect may not keep it.", "With the Fermi level less than 0.66 eV below the conduction-band bottom its energy is below zero, so it would form until it had pushed the Fermi level back."]}, "run_times": {"this_property": ["Our DFT code, r²SCAN single point (10 atoms, 36 k-points): 5 s on 4 vCPUs (AMD EPYC 9R45).", "Our DFT code, r²SCAN single point (10 atoms, 200 k-points): 8 s on 16 vCPUs (Intel Xeon).", "Our DFT code, r²SCAN single point with band energies, 3 runs (10 atoms): from 15 s (36 k-points, bands at 4 k-points) to 32 s (36 k-points, bands at 60 k-points) on 4 vCPUs (Intel Xeon), summing to 68 s.", "Our DFT code, HSE06 single point with band energies (10 atoms, 48 k-points, bands at 1 k-point): 57 s on 16 vCPUs (AMD EPYC).", "Our DFT code, r²SCAN DFPT Γ-point phonons, permittivity and Born charges with their ground state (10 atoms, 64 k-points, 432-point k-mesh for the density and further k-points of its own for the field's response): 7 s on one H100 GPU.", "pydefect, finite-size charge corrections, 28 runs: 2 to 3 s each on 4 vCPUs, summing to 69 s.", "Its runs, timed or not, include those on the perfect crystal, and any on an element, but not those behind its hull of competing phases."]}}